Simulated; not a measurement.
{"formula": "Ni3PtSi4", "space_group": "Pmm2", "property": "electric field gradients and quadrupole couplings", "method": {"name": "r²SCAN", "program": "our DFT code", "known_error": "These runs use's own PAW data, which differ from the ground state's."}, "notes": ["The gradients are for atoms at rest. Vzz is the tensor's principal value of largest size. A coupling is the size of eQVzz/h, for the isotope's tabulated quadrupole moment Q (Stone, IAEA, INDC(NDS)-0833, 2021). A site's number counts its element's sites in the structure's order.", "Spin–orbit coupling is left out, which can move the gradients at and beside Pt. In our tests it moved some heavy elements' by next to nothing, and Bi's in Bi₂Se₃ by over half.", "We haven't compared a gradient at Pt with measurement, so the known error doesn't cover it."], "caution": "Some of these results are doubtful; see the notes after them.", "values": {"sites": {"Ni1": {"Vzz_1e21_V_per_m2": -0.8, "asymmetry": 0.83, "isotope": "61Ni", "quadrupole_coupling_size_MHz": 3.14, "highest_NQR_line_MHz": 1.74}, "Ni2": {"Vzz_1e21_V_per_m2": -1.25, "asymmetry": 0.14, "isotope": "61Ni", "quadrupole_coupling_size_MHz": 4.88, "highest_NQR_line_MHz": 2.45}, "Pt": {"Vzz_1e21_V_per_m2": -15.9, "asymmetry": 0.03, "Vzz_axis": "along c (towards a neighbouring Si)"}, "Si1": {"Vzz_1e21_V_per_m2": -2.32, "asymmetry": 0.85}, "Si2": {"Vzz_1e21_V_per_m2": -4.24, "asymmetry": 0.36}, "Si3": {"Vzz_1e21_V_per_m2": -3.28, "asymmetry": 0.57}}}, "structure": {"cell": {"a": 3.322, "b": 6.149, "c": 4.771}, "sites": [["Ni", "1a", 0, 0, 0], ["Ni", "2h", 0.5, 0.2373, 0.3245], ["Pt", "1b", 0, 0.5, 0.9993], ["Si", "1a", 0, 0, 0.5008], ["Si", "1b", 0, 0.5, 0.4958], ["Si", "2h", 0.5, 0.2327, 0.8119]], "relaxed_in": "r²SCAN", "starting_structure": "a calculated one from the Open Quantum Materials Database"}, "ground_state": {"method": "r²SCAN", "program": "our DFT code", "energy_above_hull_meV_per_atom": 104, "magnetic_order": "none"}, "notes_on_the_results": {"notes": ["By Löwdin's projections in our DFT code, Pt's d orbitals hold 8.96 electrons, and dxy + dx²−y² − (dxz + dyz)/2 − dz² is +0.09, with z along the axis of Vzz. These counts move charge from anions to cations, so they compare only between sites with like neighbours, and to about 0.03 electron. A positive imbalance makes Vzz more positive, but uneven p orbitals, which aren't counted, often outweigh it.", "The gradient at Pt is what is left of large parts that cancel.", "The gradient at Ni1 and Ni2 is less sure than the known error says. In our repeats of gradients over 0.3 × 10²¹ V/m² that passed our other checks, our DFT code's and VASP's sizes differed by over a quarter at 17 of 48 sites of Ni, against 4% of the sites of most other elements.", "At Ni1, Ni2, Si1, Si2 and Si3, a coarser mesh of k-points may change the gradient by up to a quarter, or by 0.04 × 10²¹ V/m² where it is small.", "Where the asymmetry is near 1, Vzz's sign and axis say little.", "The remaining notes are on the crystal's structure and ground state.", "Another structure of this formula, one built by analogy with a form of Ni₃PtGe₄, in space group Pm, lies 96 meV per atom below the crystal."]}, "run_times": {"this_property": ["Our DFT code, r²SCAN single point with electric field gradients (8 atoms, 4,080 k-points): 2.5 min on 4 vCPUs (Intel Xeon).", "Our DFT code, r²SCAN single point with electric field gradients on a coarser k-mesh as a check (8 atoms, 1,920 k-points): 46 s on 4 vCPUs (Intel Xeon).", "Our DFT code, r²SCAN single point (8 atoms, 924 k-points): 44 s on 4 vCPUs (AMD EPYC).", "Together these used 16 vCPU-minutes."]}}